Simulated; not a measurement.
{"formula": "SrSc2O4", "space_group": "Pnma", "property": "point defect", "of": {"defect": "Sr on Sc's site", "site": ["Sc", "4c", 0.0697, 0.25, 0.39]}, "method": {"name": "r²SCAN supercell at one k-point, searched from several starting structures in PBEsol, corrected for its size, and set against HSE06's band edges", "program": "VASP 6.6.1, with our DFT code for the band edges and the permittivity, and pydefect 0.10.1 for the correction", "known_error": "This sort of defect wasn't checked systematically, but donors' levels deeper than 0.1 eV were 0.4 eV from measured ones on average, and anion vacancies' 0.6 eV, and localised holes were up to 0.8 eV too deep; formation energies were 0.5 eV off for Schottky and Frenkel pairs, nearly all in halides, and a like calculation of neutral oxygen vacancies was 0.8 eV off."}, "notes": ["The remaining notes are on the crystal's structure and ground state.", "The gap in r²SCAN is typically 20 to 30% too narrow, by our tests."], "caution": "Some of these results are doubtful; see the notes after them.", "values": {"host_band_gap_eV": 5.15, "stable_charges": [0, -1], "further_charges_may_be_stable": true, "transition_levels": [{"charges": "0/-1", "above_valence_band_eV": 1.02, "below_conduction_band_eV": 4.13, "kind": "hole localised at the defect"}], "formation_energy_with_fermi_level_at_valence_band_top_eV": {"+1": 2.71, "0": 1.99, "-1": 3.02}, "formation_energy_with_fermi_level_in_mid_gap_eV": 0.44, "growth_for_these_energies": {"favours_the_defect": "most", "chemical_potentials_from_elements_at_0_K_eV": {"Sr": -4.85, "Sc": -8.14}, "in_equilibrium_with": ["O₂ gas at 1000 K and 1 bar", "solid SrO from the Materials Project"]}, "opposite_growth": {"chemical_potentials_from_elements_at_0_K_eV": {"Sr": 0.0, "Sc": -0.28}, "in_equilibrium_with": ["elemental Sr", "solid Sc₂O₃ from the Materials Project"], "adds_to_formation_energy_eV": 3.01}, "unpaired_electrons": {"0": 1, "-1": 0}, "capture_of_a_carrier": {"charge_before": 0, "captures": "electron", "zero_phonon_line_eV": 4.13, "relaxation_energy_eV": 0.88, "mean_phonon_energy_meV": 60, "huang_rhys_factor": 14.8, "classical_barrier_to_nonradiative_capture_eV": 2.99, "emission_peak_if_radiative_eV": 3.25, "emission_width_at_300_K_eV": 0.6}}, "structure": {"cell": {"a": 9.696, "b": 3.186, "c": 11.295}, "sites": [["Sr", "4c", 0.2447, 0.25, 0.1537], ["Sc", "4c", 0.0697, 0.25, 0.39], ["Sc", "4c", 0.0787, 0.25, 0.8939], ["O", "4c", 0.0745, 0.25, 0.5737], ["O", "4c", 0.2925, 0.25, 0.8403], ["O", "4c", 0.3835, 0.25, 0.5205], ["O", "4c", 0.4782, 0.25, 0.2834]], "relaxed_in": "r²SCAN", "starting_structure": "a calculated one from the Alexandria database"}, "ground_state": {"method": "r²SCAN", "program": "our DFT code", "energy_above_hull_meV_per_atom": 0, "magnetic_order": "none"}, "notes_on_the_results": {"notes": ["Charges from +1 to −1 were calculated, in a supercell of 84 atoms whose images lie 9.6 Å apart. There, at one mean-value k-point, away from Γ, VASP relaxed ten defect structures with PBEsol, and then, with r²SCAN, the best at each charge that the defect held. A relaxation stops, often at its first step in the second functional, once it is predicted to gain under 4 meV more in the first or 8 meV in the second, and that gain is counted. One that runs out of steps may have up to 50 meV left. The size correction (after Kumagai and Oba) uses a static permittivity of 16 to 21 by axis. Of two sites it is on the one that is lowest at a charge of −1, by 0.33 eV in PBEsol. Its other charges were started only there, and on another site its levels may differ.", "Aligned by the mean electrostatic potential, HSE06's valence-band top lies 0.71 eV below r²SCAN's, and its conduction-band bottom 0.43 eV above r²SCAN's, whose gap is 4.01 eV with the supercell's settings. Unless it is said below, a deep level stays put while those edges move, so its depth changes by that edge's shift.", "At the level (0/−1) the hole is localised on a single O (one with 2 Sc and 3 Sr neighbours). Its energy is taken from the orbital that it empties, in the distorted cell with that orbital filled, since r²SCAN would spread it out, and moves with the valence-band top from r²SCAN to HSE06. It isn't known whether the defect can turn positive, since no starting structure put a second hole into the first one's distortion.", "At a charge of −1, it has 6 O at 2.33 to 2.46 Å, where Sc had 6 O at 2.08 to 2.16 Å. At a charge of 0 the defect has the localised hole. 63% of its orbital is on one O, with 19% in all on two more O nearby. The first O's 2 bonds to Sc, of 2.10 Å, lengthen by 0.12 Å, and its 3 bonds to Sr, of 2.33 to 2.50 Å, lengthen by 0.03 Å.", "At a charge of +1 it or the atoms near it can rearrange, but the best such structure that was found misses being stable by 0.72 eV where it comes nearest: it has 6 O at 2.26 to 2.53 Å, where Sc had 6 O at 2.08 to 2.16 Å, and lies 0.5 Å off the site, and 2 O atoms have moved 0.6 to 0.7 Å off their sites, and two O have formed a bond of 1.55 Å.", "At a charge of 0 the defect can capture an electron from the conduction-band bottom, which frees 4.13 eV. The atoms then move, by 1.6 amu^½ Å in mass-weighted distance, and give 0.88 eV to phonons, so the emission peaks at 3.25 eV. Of that relaxation, 0.32 eV is the correction for the cell's size, mostly for the ions' polarisation beyond it. The motion and its forces are only those within the cell. By the forces that set off that motion, the phonons' mean energy is 60 meV, and so the Huang–Rhys factor is 15. That makes the band 0.54 eV wide at half its height in the cold, and 0.60 eV at 300 K. The two states' parabolas cross 3.0 eV up, which is the classical barrier to capture without light. Any error in HSE06's gap passes into these energies. Stiff modes rule the phonons' mean energy, so the Huang–Rhys factor is a lower bound. In our tests in GaN, this method's emission peaks were 0.15 to 0.9 eV too low.", "By this method a hole also traps itself in the perfect crystal, by 0.41 eV, so no more than the rest of its depth binds it to the defect.", "O₂ is taken as no richer than at 1000 K and 1 bar, and all else is at 0 K. With the Fermi level less than 2.14 eV below the conduction-band bottom its energy is below zero, so it would form until it had pushed the Fermi level back.", "Only the nearest neighbours are listed, so longer bonds may be left out. HSE06 often makes so wide a gap too narrow, by a few tenths of an eV or, in the widest, by over 2 eV, so levels may lie further from one edge or both than is given, and one just inside the true gap may be missed. The edges' error also passes into the formation energies of charged states, and of those with a shallow or localised carrier.", "The remaining notes are on the crystal's structure and ground state.", "Only estimates put some other structures of this formula higher, so one may still be lower. They rest partly on a stored DFT result in ABINIT's r²SCAN, shifted by a fit to the scale of our DFT code's r²SCAN, and partly on a structure that a learned potential relaxed, and DFT didn't."]}, "run_times": {"this_property": ["Our DFT code, r²SCAN single point (28 atoms, 24 k-points): 12 s on 4 vCPUs (AMD EPYC).", "Our DFT code, HSE06 single point with band energies (28 atoms, 24 k-points, bands at 1 k-point): 1.9 min on 16 vCPUs (AMD EPYC).", "Our DFT code, r²SCAN single point with band energies (28 atoms, 81 k-points, bands at 4 k-points): 7 s on 16 vCPUs (AMD EPYC).", "Our DFT code, r²SCAN DFPT Γ-point phonons, permittivity and Born charges with their ground state (28 atoms, 24 k-points, further k-points of its own for the field's response): 60 s on 16 vCPUs (AMD EPYC).", "pydefect, finite-size charge corrections, 18 runs: 2 to 5 s each on 4 vCPUs (AMD EPYC), summing to 56 s.", "Its runs, timed or not, include those on the perfect crystal, and any on an element, but not those behind its hull of competing phases."]}}